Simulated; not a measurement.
{"formula": "RuOF2", "space_group": "Immm", "property": "Mössbauer parameters", "of": {"nucleus": "99Ru"}, "method": {"name": "r²SCAN+rVV10", "program": "dft", "known_error": "In our tests its isomer shifts missed 11 measured ones by 0.06 mm/s on average, of a range of 1.9."}, "notes": ["The parameters are for atoms at rest. Velocities are for the γ ray of 89.4 keV. The coupling is eQVzz, for the excited level's tabulated quadrupole moment Q of +231 mb (Stone, IAEA, INDC(NDS)-0833, 2021).", "The hyperfine field rests on the calculated magnetic order, leaves out its orbital and dipolar parts, which can be as large, and isn't given as a value. In our tests on two oxides, with parallel spins, it was 0.9 and 2.9 times the measured one.", "The isomer shift is against Ru metal, from the density at the nucleus by a straight line that is fitted to the measured shifts of 11 sites. Four of those are complex ions, which we calculated in salts of our own choice. We haven't compared this nucleus's calculated couplings with measured ones.", "The gradients are those of the magnetic state, whose order, uneven filling of the orbitals or slight distortion can give a site a gradient or an asymmetry that the structure's symmetry forbids.", "The gradient at Ru depends on how its open d shell is filled, which spin–orbit coupling, left out here, can change. In our tests on four salts of Fe with nearly degenerate d orbitals, the splittings were mostly 1.6 to 3 times too large.", "The remaining notes are on the crystal's structure and ground state.", "Without a U, the gap in r²SCAN+rVV10 of a compound with moments on an open d shell can be several times too narrow.", "r²SCAN+rVV10 can choose the wrong magnetic order, or give one to a crystal that really has none."], "caution": "The crystal's structure or ground state is in some doubt; see the notes after the results.", "structure": {"cell": {"a": 3.139, "b": 3.636, "c": 8.354}, "sites": [["Ru", "2a", 0, 0, 0], ["O", "2d", 0.5, 0, 0.5], ["F", "4j", 0.5, 0, 0.1519]], "relaxed_in": "r²SCAN+rVV10", "starting_structure": "a calculated one from the Open Quantum Materials Database"}, "values": {"sites": {"Ru": {"isomer_shift_mm_per_s": -0.38, "quadrupole_coupling_mm_per_s": -0.85, "Vzz_1e21_V_per_m2": -10.9, "asymmetry": 0.2, "Vzz_axis": "along b (towards a neighbouring O)", "contact_hyperfine_field_T": null}}}, "ground_state": {"method": "r²SCAN+rVV10", "program": "dft", "energy_above_hull_meV_per_atom": 32, "magnetic_order": "antiferromagnetic"}, "notes_on_the_results": {"notes": ["At Ru the calculation gives a contact hyperfine field of size 18.4 T.", "By Löwdin's projections, Ru's d orbitals hold 6.14 electrons, and dxy + dx²−y² − (dxz + dyz)/2 − dz² is +0.36, with z along the axis of Vzz. These counts move charge from anions to cations, so they compare only between sites with like neighbours, and to about 0.03 electron. A positive imbalance makes Vzz more positive, but uneven p orbitals, which aren't counted, often outweigh it.", "The remaining notes are on the crystal's structure and ground state.", "The ground state leaves out spin–orbit coupling, which is strong on Ru, and can change or remove the moments, and with them the order and any gap."]}, "run_times": {"this_property": ["r²SCAN+rVV10 single point with electric field gradients (8 atoms, 448 k-points, spin-polarised): 13 s on 16 vCPUs (AMD EPYC).", "r²SCAN+rVV10 single point (8 atoms, 448 k-points, spin-polarised): 12 s on 16 vCPUs (AMD EPYC).", "Together these used 6.7 vCPU-minutes."]}}